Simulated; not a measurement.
{"formula": "MgFeV(P2O7)2", "space_group": "P1", "property": "relaxed structure and formation energy", "method": {"name": "r²SCAN+U (U = 2.5 eV on Fe and 1 eV on V)", "program": "dft", "known_error": "On oxides and halides with a U in our tests, it missed measured formation enthalpies by 0.03 eV per atom and volumes by 1% on average. Its competing phases and elements may have used any of our builds. Put on one zero, their energies agreed within 0.13 meV per atom in nine of ten, but about one magnetic run in fifty ended in another state."}, "notes": ["A learned potential took the relaxation's first steps, and DFT finished it. No distortion of lower symmetry was looked for, except any that an order of spins or orbitals brings, so the crystal may be unstable against one.", "The hull is built from a list of measured and predicted phases of these elements, in the same method. Most of those were relaxed by a learned potential and then loosely by DFT, which in a few left the potential's cell as it was.", "The energies of the metals with a U, and of O₂, F₂ and Cl₂, each have a shift that is fitted to measured formation enthalpies.", "A label such as P1 counts that element's sites, in the structure's order.", "The formation energy is relative to hcp Mg, Fe's fitted energy, V's fitted energy, black P (measured enthalpies usually start from red P or else from white P, which lies higher) and O₂'s fitted energy.", "Its gap is called direct or indirect in the zone of the magnetic cell, which is twice as large as the crystal's primitive cell and folds its bands.", "In our tests on oxides, the gap in r²SCAN with a U missed measured ones by 0.5 eV on average, and was about as often too wide as too narrow.", "r²SCAN+U can choose the wrong magnetic order, or give one to a crystal that really has none."], "caution": "Some of these results are doubtful; see the notes after them.", "structure": {"cell": {"a": 4.885, "b": 6.869, "c": 8.221, "alpha": 90.1, "beta": 88.61, "gamma": 70.92}, "sites": [["Mg", "1a", -0.0029, -0.0074, 0.008], ["Fe", "1a", 1.0106, 0.9633, 0.62], ["V", "1a", 0.5788, 0.4294, 0.1441], ["P", "1a", 0.0273, 0.6087, 0.9163], ["P", "1a", 0.186, 0.1787, 0.3214], ["P", "1a", 0.4156, 0.2078, 0.8171], ["P", "1a", 0.5956, 0.7805, 0.4143], ["O", "1a", 0.0677, 0.1872, 0.4927], ["O", "1a", 0.1993, 0.6616, 0.0549], ["O", "1a", 0.2014, 0.0881, 0.8295], ["O", "1a", 0.2373, 0.4464, 0.794], ["O", "1a", 0.3311, 0.3364, 0.2885], ["O", "1a", 0.4051, 0.7868, 0.5632], ["O", "1a", 0.4187, 0.9542, 0.2873], ["O", "1a", 0.5719, 0.1964, 0.9801], ["O", "1a", 0.6193, 0.1539, 0.6735], ["O", "1a", 0.6688, 0.5848, 0.3136], ["O", "1a", 0.7928, 0.5265, 0.9728], ["O", "1a", 0.8701, 0.8267, 0.4516], ["O", "1a", 0.9178, 0.8097, 0.8217], ["O", "1a", 0.9593, 0.1836, 0.1924]], "relaxed_in": "r²SCAN+U (U = 2.5 eV on Fe and 1 eV on V)", "before_relaxation": {"source": "a calculated one from the Materials Project", "space_group": "P1", "cell": {"a": 5.008, "b": 6.911, "c": 8.431, "alpha": 88.78, "beta": 87.76, "gamma": 71.24}, "sites": [["Mg", "1a", 0, 0, 0], ["Fe", "1a", 0.9856, 0.9593, 0.6122], ["V", "1a", 0.5807, 0.4269, 0.1415], ["P", "1a", 0.0408, 0.6107, 0.917], ["P", "1a", 0.1774, 0.1712, 0.3146], ["P", "1a", 0.4228, 0.2132, 0.818], ["P", "1a", 0.5658, 0.7739, 0.4137], ["O", "1a", 0.0623, 0.1787, 0.4842], ["O", "1a", 0.2153, 0.6644, 0.0475], ["O", "1a", 0.2161, 0.0916, 0.8305], ["O", "1a", 0.2448, 0.4523, 0.7947], ["O", "1a", 0.3202, 0.3297, 0.2774], ["O", "1a", 0.3641, 0.7751, 0.5543], ["O", "1a", 0.4035, 0.9464, 0.2833], ["O", "1a", 0.5809, 0.201, 0.976], ["O", "1a", 0.6247, 0.1647, 0.6761], ["O", "1a", 0.6548, 0.5788, 0.3167], ["O", "1a", 0.8144, 0.5262, 0.9799], ["O", "1a", 0.8246, 0.827, 0.4603], ["O", "1a", 0.9247, 0.8128, 0.8223], ["O", "1a", 0.9529, 0.1764, 0.1902]]}}, "values": {"formation_energy_eV_per_atom": -2.492, "energy_above_hull_meV_per_atom": 26, "band_gap_eV": 1.6, "gap_is_direct": true, "least_direct_gap_eV": 1.6, "density_g_per_cm3": 3.05, "volume_Å3_per_atom": 12.41, "magnetic_order": "antiferromagnetic", "kind_of_order_is_decided_in_this_method": true, "net_moment_μB_per_formula_unit": 0.0, "dimensions_of_bonding": 3, "is_polar": true, "nearest_neighbours_Å": {"P–O": 1.49, "V–O": 1.9, "Fe–O": 1.93, "Mg–O": 1.97}, "neighbours": {"Mg": "5 O at 1.97 to 2.20 Å", "Fe": "6 O at 1.93 to 2.27 Å [FeO₆ octahedron, uneven bonds, angles 77 to 101°]", "V": "6 O at 1.90 to 2.16 Å [VO₆ octahedron, uneven bonds, angles 76 to 99°]", "P1, P2, P3 and P4": "4 O at 1.49 to 1.62 Å", "O1, O6, O9 and O12": "1 P at 1.49 to 1.51 Å and 1 Fe at 1.93 to 1.97 Å (P–O–Fe 128 to 138°)", "O2, O8 and O14": "1 P at 1.54 to 1.55 Å, 1 V at 2.10 to 2.16 Å and 1 Mg at 1.97 to 2.20 Å", "O3 and O13": "1 P at 1.53 Å, 1 Mg at 1.98 to 2.10 Å and 1 Fe at 2.09 to 2.27 Å", "O4 and O7": "2 P at 1.58 to 1.62 Å (130 to 131° apart)", "O5, O10 and O11": "1 P at 1.50 to 1.51 Å and 1 V at 1.90 to 1.98 Å (P–O–V 147 to 152°)"}, "shortest_distances_of_other_pairs_Å": {"Mg–Fe": 3.19, "Mg–V": 3.21}, "lowest_mixture_of_other_formulas": [{"formula": "MgP2O6", "space_group": "C2/c", "share_of_atoms": 0.429, "formation_energy_eV_per_atom": -2.693}, {"formula": "VPO4", "space_group": "Cmcm", "share_of_atoms": 0.286, "formation_energy_eV_per_atom": -2.574, "structure_is_from": "the Materials Project"}, {"formula": "FePO4", "space_group": "P-1", "share_of_atoms": 0.286, "formation_energy_eV_per_atom": -2.197, "structure_is_from": "the Materials Project"}], "energy_above_that_mixture_meV_per_atom": 26}, "notes_on_the_results": {"notes": ["Through its 5 O, Mg shares edges with 1 Fe, 1 V and 1 P, and corners with 1 V and 3 P. Through its 6 O, Fe shares an edge with 1 Mg, and corners with 6 P. Through its 6 O, V shares an edge with 1 Mg, and corners with 1 Mg and 6 P. Through its 4 O, each P shares an edge with 0 to 1 Mg, and corners with 0 to 2 Mg, 1 to 2 Fe, 1 to 2 V and 1 P (P–O–P 130 to 131°).", "The FePO₄ in the mixture lies 17 meV per atom below a measured form, which is in space group P3_121 (COD 1518115).", "No other structure of this formula was found to lie lower.", "Occupations of the d shells' natural orbitals, out of 1 for each spin, with U = 2.5 eV on Fe and 1 eV on V: Fe, majority 1.00 × 2, 0.99 × 3 and minority 0.23, 0.21, 0.10, 0.09, 0.07; V, majority 0.99 × 2, 0.25, 0.18, 0.15 and minority 0.21, 0.17, 0.11, 0.07, 0.05.", "The electrons with a U may settle in several states, and this is the lowest that a search found in this cell."]}, "run_times": {"relaxation_and_ground_state": ["The learned potential PET-OMat, first guess at the structure, which DFT may not use (21 atoms): 17 s on 4 vCPUs (AMD EPYC).", "r²SCAN+U single point, 28 runs: from 13 s (21 atoms, 48 k-points, spin-polarised, light settings) to 65 s (42 atoms, 80 k-points, spin-polarised) on 16 vCPUs (AMD EPYC), summing to 13 min.", "r²SCAN+U single point (21 atoms, 48 k-points, light settings): 24 s on 4 vCPUs (AMD EPYC).", "r²SCAN+U search for the lowest filling of the orbitals (21 atoms, 12 k-points, spin-polarised, light settings): 78 s on 4 vCPUs (AMD EPYC).", "r²SCAN+U search for the lowest filling of the orbitals (42 atoms, 8 k-points, spin-polarised, light settings): 22 s on 16 vCPUs (AMD EPYC).", "r²SCAN+U relaxation, 3 runs (21 atoms): from 28 s (48 k-points, 11 steps) to 40 s (48 k-points, spin-polarised, 7 steps) on 16 vCPUs (AMD EPYC), summing to 98 s.", "r²SCAN+U single point with band energies, 2 runs (42 atoms, 80 k-points, spin-polarised): 1.8 min (bands at 93 k-points) and 2.0 min (bands at 66 k-points) on 16 vCPUs (AMD EPYC).", "Together these used 5.1 vCPU-hours."]}}